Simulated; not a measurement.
{"formula": "MnSe", "space_group": "F-43m", "property": "magnetic ground state among collinear orders", "method": {"name": "r²SCAN", "program": "dft", "known_error": "On insulators without a U in our tests, it told rightly whether a magnet has a net moment or is an antiferromagnet in 124 of 135, missed measured ordered moments by 0.4 μB on average, and gave an order to 9 of 22 that really have none. Its competing phases and elements may have used one too. Put on one zero, their energies agreed within 0.13 meV per atom in nine of ten, but about one magnetic run in fifty ended in another state."}, "notes": ["The moments are spins alone, and a site's is that within a sphere whose radius is about 0.4 of its atom's shortest bond."], "caution": "Some of these results are doubtful; see the notes after them.", "values": {"magnetic_order": "antiferromagnetic", "kind_of_order_is_decided_in_this_method": true, "net_moment_μB_per_formula_unit": 0.0, "site_moments_μB": {"Mn": [4.25, -4.25]}, "list_of_orders": [{"order": "the ground state's order (spins opposed in 2/3 of the Mn–Mn pairs at 4.19 Å and 1/3 at 5.92 Å)", "energy_meV_per_magnetic_atom": -123}, {"order": "spins opposed in 2/3 of the Mn–Mn pairs at 4.19 Å and none at 5.92 Å", "energy_meV_per_magnetic_atom": -120}, {"order": "spins opposed in half of the Mn–Mn pairs at 4.19 Å and all at 5.92 Å", "energy_meV_per_magnetic_atom": -92}, {"order": "parallel spins", "energy_meV_per_magnetic_atom": 0}]}, "structure": {"cell": {"a": 5.841}, "sites": [["Mn", "4a", 0, 0, 0], ["Se", "4c", 0.25, 0.25, 0.25]], "relaxed_in": "r²SCAN", "starting_structure": "a measured one from the Crystallography Open Database"}, "ground_state": {"method": "r²SCAN", "program": "dft", "energy_above_hull_meV_per_atom": 0}, "notes_on_the_results": {"notes": ["By their coarse meshes of k-points, the list's energies can be several meV off.", "Spins are opposed in 2/3 of the Mn–Mn pairs at 4.13 Å and in 1/3 at 5.84 Å.", "This is the lowest state found from four collinear starts. The list's distances and energies, per Mn, are from rougher runs with fewer k-points, on the structure relaxed from parallel spins. With the two compared states relaxed and with the full k-points, this state lies 137 meV per Mn below parallel spins.", "In its magnetic order, a distortion strains the crystal by up to 0.4%, which is averaged out in the structure that is given.", "Without a U, the gap in r²SCAN of a compound with moments on an open d shell can be several times too narrow."]}}